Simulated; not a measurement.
{"formula": "Ba2Pt7In12", "space_group": "P-6", "property": "electric field gradients and quadrupole couplings", "method": {"name": "r²SCAN", "program": "dft", "known_error": "These runs use's own PAW data, which differ from the ground state's."}, "notes": ["The gradients are for atoms at rest. Vzz is the tensor's principal value of largest size. A coupling is the size of eQVzz/h, for the isotope's tabulated quadrupole moment Q (Stone, IAEA, INDC(NDS)-0833, 2021). A site's number counts its element's sites in the structure's order.", "Spin–orbit coupling is left out, which can move the gradients at and beside Pt and In. In our tests it moved some heavy elements' by next to nothing, and Bi's in Bi₂Se₃ by over half."], "caution": "Some of these results are doubtful; see the notes after them.", "values": {"sites": {"Ba1": {"Vzz_1e21_V_per_m2": -6.04, "asymmetry": 0.0, "isotope": "137Ba", "quadrupole_coupling_size_MHz": 34.5, "highest_NQR_line_MHz": 17.2}, "Ba2": {"Vzz_1e21_V_per_m2": -6.25, "asymmetry": 0.0, "isotope": "137Ba", "quadrupole_coupling_size_MHz": 35.7, "highest_NQR_line_MHz": 17.8}, "Pt1": {"Vzz_1e21_V_per_m2": -2.77, "asymmetry": 0.0, "Vzz_axis": "along c"}, "Pt2": {"Vzz_1e21_V_per_m2": 12.2, "asymmetry": 0.85, "Vzz_axis": "at right angles to c (towards a neighbouring In)"}, "Pt3": {"Vzz_1e21_V_per_m2": 13.2, "asymmetry": 0.66, "Vzz_axis": "at right angles to c"}, "In1": {"Vzz_1e21_V_per_m2": -4.33, "asymmetry": 0.04, "isotope": "115In", "quadrupole_coupling_size_MHz": 80.8, "highest_NQR_line_MHz": 13.5}, "In2": {"Vzz_1e21_V_per_m2": -8.05, "asymmetry": 0.83, "isotope": "115In", "quadrupole_coupling_size_MHz": 150, "highest_NQR_line_MHz": 23.6}, "In3": {"Vzz_1e21_V_per_m2": -6.55, "asymmetry": 0.2, "isotope": "115In", "quadrupole_coupling_size_MHz": 122, "highest_NQR_line_MHz": 20.3}, "In4": {"Vzz_1e21_V_per_m2": 5.79, "asymmetry": 0.27, "isotope": "115In", "quadrupole_coupling_size_MHz": 108, "highest_NQR_line_MHz": 17.9}}}, "structure": {"cell": {"a": 11.024, "c": 4.426}, "sites": [["Ba", "1a", 0, 0, 0], ["Ba", "1d", "1/3", "2/3", 0.5], ["Pt", "1e", "2/3", "1/3", 0], ["Pt", "3j", 0.0445, 0.4469, 0], ["Pt", "3k", 0.256, 0.2352, 0.5], ["In", "3j", 0.1254, 0.7286, 0], ["In", "3j", 0.3813, 0.1912, 0], ["In", "3k", 0.0334, 0.2794, 0.5], ["In", "3k", 0.5419, 0.4259, 0.5]], "relaxed_in": "r²SCAN", "starting_structure": "a calculated one from the Alexandria database"}, "ground_state": {"method": "r²SCAN", "program": "dft", "energy_above_hull_meV_per_atom": 25, "magnetic_order": "none"}, "notes_on_the_results": {"notes": ["At Pt1, a coarser mesh of k-points changes the gradient by 11%.", "By Löwdin's projections in the DFT code, Pt1's d orbitals hold 9.09 electrons, and dxy + dx²−y² − (dxz + dyz)/2 − dz² is −0.07, with z along the axis of Vzz; Pt2's d orbitals hold 9.12 electrons, and dxy + dx²−y² − (dxz + dyz)/2 − dz² is −0.02, with z along the axis of Vzz; Pt3's d orbitals hold 9.11 electrons, and dxy + dx²−y² − (dxz + dyz)/2 − dz² is −0.07, with z along the axis of Vzz. These counts move charge from anions to cations, so they compare only between sites with like neighbours, and to about 0.03 electron. A positive imbalance makes Vzz more positive, but uneven p orbitals, which aren't counted, often outweigh it.", "The gradient at Pt1, Pt2 and Pt3 is what is left of large parts that cancel.", "At Ba1, Ba2, In1, In2, In3 and In4, a coarser mesh of k-points may change the gradient by up to a quarter, or by 0.04 × 10²¹ V/m² where it is small.", "We haven't compared a gradient at Pt1, Pt2 and Pt3 with measurement, so the known error doesn't cover it.", "Where the asymmetry is near 1, Vzz's sign and axis say little."]}, "run_times": {"this_property": ["r²SCAN single point with electric field gradients (21 atoms, 540 k-points): 4.5 min on 4 vCPUs (Intel Xeon).", "r²SCAN single point with electric field gradients on a coarser k-mesh as a check (21 atoms, 275 k-points): 2.7 min on 4 vCPUs (Intel Xeon).", "r²SCAN single point (21 atoms, 275 k-points): 45 s on 16 vCPUs (Intel Xeon).", "Together these used 41 vCPU-minutes."]}}